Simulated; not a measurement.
{"formula": "CsNpS2", "space_group": "P6_3/mmc", "property": "refractive index and optical absorption", "method": {"name": "r²SCAN+rVV10 by independent particles, moved to HSE06's gap, without excitons, local fields, phonons or spin–orbit coupling", "program": "dft", "known_error": "In our test on PbTe, whose gap spin–orbit coupling nearly closes, this method falsely made it a solar cell of 28% efficiency."}, "notes": ["Spin–orbit coupling, which is left out, splits a partly filled f shell, and may change the gap and this spectrum markedly.", "The onsets share the error of HSE06's gap. We have no test on such magnets, and in our tests on four magnetic dioxides of actinides HSE06 missed the measured gap by 0.3 eV on average.", "The remaining notes are on the crystal's structure and ground state.", "A partly filled 5f shell has several states in r²SCAN, and a calculation can end in one that is up to 0.1 eV per atom above the lowest, with another gap and another ranking of the magnetic orders.", "The ground state's moments on neptunium are the spins alone, without the orbital moments that spin–orbit coupling brings. The real moments on neptunium, and their order, may be quite different, or they may vanish.", "r²SCAN puts the filled 5f levels of neptunium too high and the empty ones too low, so the real gap may be much wider than r²SCAN's.", "With spin–orbit coupling a gap in r²SCAN+rVV10 is usually too narrow, so it needn't be nearer the real one than the gap without.", "r²SCAN+rVV10 can choose the wrong magnetic order, or give one to a crystal that really has none."], "caution": "Some of these results are doubtful; see the notes after them.", "structure": {"cell": {"a": 4.178, "c": 16.068}, "sites": [["Cs", "2c", "1/3", "2/3", 0.25], ["Np", "2a", 0, 0, 0], ["S", "4f", "1/3", "2/3", 0.5935]], "relaxed_in": "r²SCAN+rVV10", "starting_structure": "a calculated one from the Alexandria database"}, "values": {"refractive_index_at_long_wavelengths": 2.46, "electronic_permittivity": 6.07, "refractive_index_at_589_nm": 2.2, "refractive_index_at_589_nm_by_polarisation": {"across c": 2.27, "along c": 2.26}, "birefringence_at_long_wavelengths": 0.551, "birefringence_at_589_nm": 0.202, "abbe_number": null, "onset_of_direct_absorption_at_1_per_μm_eV": 1.3, "onset_above_band_gap_eV": 0.04, "onset_of_direct_absorption_at_10_per_μm_eV": 1.77, "direct_absorption_at_589_nm_per_μm": 23, "efficiency_of_an_ideal_solar_cell_0.5_μm_thick_by_direct_absorption_percent": 31.5}, "ground_state": {"method": "r²SCAN+rVV10", "program": "dft", "energy_above_hull_meV_per_atom": 0, "magnetic_order": "ferromagnetic", "kind_of_order_is_decided_in_this_method": false}, "notes_on_the_results": {"notes": ["Spin–orbit coupling takes much of r²SCAN+rVV10's gap, so this spectrum, which lacks it, may be far from the real one.", "Every transition is moved up by 0.85 eV, which makes the least direct gap 1.30 eV, as in HSE06. The band gap in HSE06 is 1.25 eV, and without phonons nothing is absorbed between the two.", "The transition across r²SCAN+rVV10's least direct gap, at M, is weak: its Kane energy 2|p|²/m is 0.78 eV, as a mean over polarisations (1.2 across c and 0.00 along c). The first transition at that point whose mean Kane energy is 1 eV or more lies 0.60 eV higher.", "Some polarisation reaches 1 per μm at 1.30 eV, and at 1.40 eV all of them do, a spread of 0.10 eV. By axis, it is first reached at 1.30 eV across c and 1.40 eV along c.", "Up to 8 eV, the mean ε₂, smoothed by 0.1 eV, has peaks of 4.0 at 2.0 eV, 2.2 at 2.9 eV and 4.8 at 5.5 eV.", "Light of 589 nm lies above the direct gap, so the index there is the real part of a complex one, which we haven't tested and which can change fast with the wavelength. The mean index doesn't rise from 656 nm to 486, where it is 2.66 and 2.13, so it has no Abbe number.", "Sunlight (AM1.5G) offers 37.5 mA/cm² above the band gap of 1.25 eV, of which a film 500 nm thick on a mirror, with no reflection at its front, absorbs 35.8. With only the radiative loss of a perfect absorber with that gap, a film's efficiency would be 31.5%. That is as uncertain as the absorption near the edge.", "The shift exceeds the gap that it corrects, so the strength of the absorption near the edge is uncertain. Where that absorption is strong, the index is uncertain too, even at long wavelengths. In a magnet one shift for all transitions is crude, and those within an ion's own shell, which colour many such crystals, are missing. Its magnetic order, with its orbitals, has less symmetry than the given structure, and so adds to any difference between polarisations. Domains, or warmth, would average that part out. With Np, spin–orbit coupling could lower the edge by anything from almost nothing to about 1.2 eV, and no value from this spectrum is corrected for that. If p, d or f levels of Np form a band edge, spin–orbit coupling mixes them, which can brighten a weak or forbidden transition, though not one that parity forbids, and can shrink the spread between polarisations. r²SCAN+rVV10 misplaces the f levels of Np, so the transitions from or to them are unreliable.", "The order of its spins splits polarisations that the given structure makes alike, so the spread of the onsets is unsure, and the birefringence may owe something to that order.", "The remaining notes are on the crystal's structure and ground state.", "The magnetic order is undecided, since the lowest states are too close to rank with confidence.", "A distortion to a lower symmetry shifts atoms by up to 0.01 Å, which is averaged out in the structure that is given."]}, "run_times": {"this_property": ["HSE06 single point with band energies, 2 runs (8 atoms, 30 k-points, bands at 5 k-points, spin-polarised): 3.3 to 6.3 min each on 16 vCPUs (AMD EPYC).", "PBEsol+U single point, 3 runs (8 atoms, 12 k-points, spin-polarised): 6 to 42 s each on 4 vCPUs (AMD EPYC), summing to 61 s.", "PBEsol+U search for the lowest filling of the orbitals (8 atoms, 12 k-points, spin-polarised, light settings): 99 s on 4 vCPUs (AMD EPYC).", "r²SCAN+rVV10 single point with independent-particle optics (8 atoms, 168 k-points, 67 empty bands, k·p interpolation between the k-points, spin-polarised): 12 min on 4 vCPUs (AMD EPYC).", "r²SCAN+rVV10 single point with independent-particle optics (8 atoms, 168 k-points, 1 k-point for the optics, 36 empty bands, spin-polarised): 52 s on 16 vCPUs (Intel Xeon).", "Together these used 3.8 vCPU-hours."]}}